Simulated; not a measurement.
{"formula": "RbCaFe4As4", "space_group": "P4/mmm", "property": "magnetic moments under pressure", "method": {"name": "r²SCAN, from cells of slightly less and more volume with the shape and atoms relaxed, at 0 K", "program": "dft", "known_error": "In our tests of r²SCAN on three strongly magnetic metals, the net moment's fall with pressure was within 12% of the measured one in two of them, but three times too small in YFe₂, and in 29 crystals whose d ln m/d ln V was 1 or more, another meta-GGA found no magnetic order in half, and typically differed by a factor of two in the rest."}, "notes": ["The remaining notes are on the crystal's structure and ground state.", "r²SCAN puts the magnetic metals Cr, Fe and Co too low in energy beside many of their compounds, so one that has been made can seem unstable, most of all where that element is among its competing phases.", "In square sheets of Fe in tetrahedra, r²SCAN gives moments that are too large, and often a gap. Real crystals with such sheets are mostly metals, with smaller moments or, as in FeSe and LiFeAs, no magnetic order.", "r²SCAN can give a metal moments that are too large, or that the real one lacks, and can choose the wrong order."], "caution": "The crystal's structure or ground state is in some doubt; see the notes after the results.", "values": {"log_moment_slope_with_log_volume": 0.47, "hydrostatic_bulk_modulus_GPa": 45.7}, "structure": {"cell": {"a": 3.911, "c": 13.468}, "sites": [["Rb", "1a", 0, 0, 0], ["Ca", "1d", 0.5, 0.5, 0.5], ["Fe", "4i", 0, 0.5, 0.272], ["As", "2g", 0, 0, 0.3804], ["As", "2h", 0.5, 0.5, 0.1669]], "relaxed_in": "r²SCAN", "starting_structure": "a calculated one from the Materials Project"}, "ground_state": {"method": "r²SCAN", "program": "dft", "energy_above_hull_meV_per_atom": 25, "magnetic_order": "antiferromagnetic"}, "notes_on_the_results": {"notes": ["With 2% less and more volume (steps of 0.02 in ln V), and the shape and atoms relaxed, in the same magnetic order, the pressure changes by +0.95 and −0.87 GPa, which is a bulk modulus of 45.7 GPa. Each 1% of volume changes a by 0.25% and c by 0.49%.", "The integral of the spin density's size, which is 1.28 μB per atom, changes by −0.96% when squeezed and by +0.90% when stretched, so d ln m/d ln V is 0.47.", "The remaining notes are on the crystal's structure and ground state.", "In its magnetic order, a distortion strains the crystal by up to 1.7%, which is averaged out in the structure that is given."]}, "run_times": {"this_property": ["r²SCAN relaxation in a fixed cell, 6 runs (20 atoms, 240 k-points, spin-polarised): from 38 s (1 step) to 96 s (4 steps) on 16 vCPUs (AMD EPYC), summing to 6.5 min."]}}